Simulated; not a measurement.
{"formula": "Hf3Pt2AuZn3", "space_group": "P-62m", "property": "electric field gradients and quadrupole couplings", "method": {"name": "r²SCAN", "program": "dft", "known_error": "These runs use's own PAW data, which differ from the ground state's."}, "notes": ["The gradients are for atoms at rest. Vzz is the tensor's principal value of largest size. A coupling is the size of eQVzz/h, for the isotope's tabulated quadrupole moment Q (Stone, IAEA, INDC(NDS)-0833, 2021).", "Spin–orbit coupling is left out, which can move the gradients at and beside Hf, Pt and Au. In our tests it moved some heavy elements' by next to nothing, and Bi's in Bi₂Se₃ by over half.", "We haven't compared a gradient at Pt with measurement, so the known error doesn't cover it."], "caution": "Some of these results are doubtful; see the notes after them.", "structure": {"cell": {"a": 7.234, "c": 3.425}, "sites": [["Hf", "3f", 0.4014, 0, 0], ["Pt", "2d", "1/3", "2/3", 0.5], ["Au", "1a", 0, 0, 0], ["Zn", "3g", 0.7272, 0, 0.5]], "relaxed_in": "r²SCAN", "starting_structure": "a calculated one from the Open Quantum Materials Database"}, "values": {"sites": {"Hf": {"Vzz_1e21_V_per_m2": 13.7, "asymmetry": 0.24, "isotope": "177Hf", "quadrupole_coupling_size_MHz": 1114, "highest_NQR_line_MHz": 237}, "Pt": {"Vzz_1e21_V_per_m2": 39.1, "asymmetry": 0.0}, "Au": {"Vzz_1e21_V_per_m2": 21.2, "asymmetry": 0.0, "Vzz_axis": "along c", "isotope": "197Au", "quadrupole_coupling_size_MHz": 280, "highest_NQR_line_MHz": 140}, "Zn": {"Vzz_1e21_V_per_m2": 3.08, "asymmetry": 0.91, "isotope": "67Zn", "quadrupole_coupling_size_MHz": 9.09, "highest_NQR_line_MHz": 2.44}}}, "ground_state": {"method": "r²SCAN", "program": "dft", "energy_above_hull_meV_per_atom": 0, "magnetic_order": "none"}, "notes_on_the_results": {"notes": ["By Löwdin's projections in the DFT code, Au's d orbitals hold 9.63 electrons, and dxy + dx²−y² − (dxz + dyz)/2 − dz² is −0.07, with z along the axis of Vzz. These counts move charge from anions to cations, so they compare only between sites with like neighbours, and to about 0.03 electron. A positive imbalance makes Vzz more positive, but uneven p orbitals, which aren't counted, often outweigh it.", "The gradient at Pt is what is left of large parts that cancel.", "The gradient at Au is less sure than the known error says. Those of linear gold(I) were 11 to 38% too small, and those of square-planar gold(III) up to 1.9 mm/s off, most of all where the measured one is near zero.", "At Hf, Pt and Zn, a coarser mesh of k-points may change the gradient by up to a quarter, or by 0.04 × 10²¹ V/m² where it is small.", "Where the asymmetry is near 1, Vzz's sign and axis say little."]}, "run_times": {"this_property": ["r²SCAN single point with electric field gradients (9 atoms, 3,456 k-points): 3.8 min on 4 vCPUs (Intel Xeon).", "r²SCAN single point with electric field gradients on a coarser k-mesh as a check (9 atoms, 1,539 k-points): 2.8 min on 4 vCPUs (Intel Xeon).", "r²SCAN single point (9 atoms, 735 k-points): 49 s on 4 vCPUs (AMD EPYC).", "Together these used 30 vCPU-minutes."]}}